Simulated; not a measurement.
{"what": "The least recoil energy that knocks Si off a surface, as in sputtering and in the ion step of plasma atomic layer etching", "surface": "Si(100)-(2×1), with one Cl on each dimer atom", "kick": "It's given to the Si atom, along the outward normal.", "series": "Other records change the material, its ending, the modifier, its coverage, the kicked atoms or the angle.", "method": "Born–Oppenheimer molecular dynamics in plane-wave PAW DFT, with r²SCAN in VASP, a cutoff of 400 eV and no dipole correction. It has a shifted 2×2 mesh, Gaussian smearing of 0.08 eV, whose free energy it follows, and the PAW files Cl, H and Si.", "search": "The kicked atoms are given one common velocity, and the rest start still, at 0 K. Velocity Verlet moves them on VASP's forces, with no thermostat and a time step that keeps each move under about 0.1 Å. As bonds stretch, the electrons are solved again from spin-polarised starts, and a lower state is taken. A trial near the threshold then goes back to about where that state became the lower. The energy that it still gains is added to the outward motion of the kicked atoms and their ligands. A trial ends once the leading atom has turned back, or has come clear, with whatever it carries, by 2.5 Å more than the covalent radii's sum and at least 4 Å, or by 0.8 Å less once it's over the whole slab and pulled by under 0.2 eV/Å. One that does neither in 1.6 ps or 700 steps, or that nears the slab's next image, counts as not leaving. One that is clear counts as leaving if it has energy to spare. That is its kinetic energy along the normal, less the binding that remains and the numerical drift of the total energy, of which a hot molecule, or one with atoms that weren't kicked, is charged only its rise's share. The binding comes from the slab and the fragment calculated apart, each neutral and as it stands. Kicks are tried until one that takes it off and one that doesn't lie within 6%. That assumes that a stronger kick never does less, which can fail where the atom runs into others or can take them with it. Where that seemed likely, a weaker kick was tried too.", "limits": "This is one site and one direction, and counts only the first flight. What leaves is taken to be neutral, and the electrons stay in their lowest state that was found. Their total spin is free to change, which a real flight may be too quick for, and would then cost more. There are no vibrations, which would spread the threshold, and no spin–orbit coupling, which would lower it for a heavy open-shell atom. It isn't the ion energy at which sputtering begins, since an ion passes on only part of its energy, and that has to be turned outwards.", "check_against_measurements": "Three thresholds in r²SCAN were checked against electron-beam damage. A threshold's largest part is the energy to free an atom, which was checked by 24 elements' cohesive energies, without zero-point or spin–orbit terms. In r²SCAN those are a mean of 0.36 eV (6%) off, and the differences between elements 0.51 eV (25%), of which 94% have the right sign. The three thresholds meet the marks that were set beforehand, but those differences miss theirs, of 20%, so a comparison between elemental solids is rough. Si's own cohesive energy is 4.67 eV, 0.2% over its sublimation enthalpy at 298 K (CODATA, 1989). Its bonds to other elements weren't checked.", "slab": "Cl₈H₁₆Si₅₆, over 118 Å². The slab was cut from the bulk crystal, with 7 atomic layers and an H-capped back. The lowest 2 layers and their H are held. Its lattice is r²SCAN+rVV10's, from our DFT code. Its free atoms were relaxed in r²SCAN in VASP, to a largest force of 0.03 eV/Å.", "threshold_in_r²SCAN": {"eV": 13.1, "between_eV": [12.74, 13.44], "found": "as the middle of those two kicks, to within 2.7%", "the_Si_leaves_just_above_it_as": "Si", "ratio_to_the_frozen_removal_energy": 1.47}, "the_kicked_atoms": {"about": "In r²SCAN, before the kick. Bonds are judged by distance, up to 1.25 times the covalent radii's sum, but none is counted between a compound's cations, and only one for an H on a non-metal.", "kicked_mass_Da": 28.1, "depth_of_the_Si_under_the_highest_atom_Å": 3.15, "bonds_to_the_rest_Å": {"Si–Si": [2.35, 2.36, 2.36, 2.37]}, "in_the_way": "Going straight, a kicked Si would pass 1.92 Å from Cl 73. They're 3.69 Å apart at rest, and their covalent radii sum to 2.13.", "the_slab's_gap_on_these_k_points_eV": 1.54}, "frozen_removal_energy": {"about": "The energy to take the kicked atoms far away with every atom frozen, theirs and the slab's, as single points on the r²SCAN structure. The slab and the free atoms are each neutral, and each the lowest that a few starting spins led to. The other methods start from r²SCAN's electronic states, and only rVV10 has long-range dispersion. Nothing relaxes, so it's more than a desorption energy.", "eV": {"r²SCAN": 8.89, "r²SCAN+rVV10": 9.06, "PBEsol": 8.99, "RPBE": 8.11, "HSE06": 9.05}, "the_methods": "agree that it costs energy", "spread_eV": 0.95, "spread_%_of_r²SCAN's": 10.7, "moments_in_r²SCAN_μB": {"free Si": 2, "the slab that is left": 0.0}}, "trials_in_r²SCAN": [{"kick_eV": 12.74, "outcome": "the Si turned back", "after_fs": 231, "steps_calculated": 89, "highest_rise_Å": 5.36, "gained_by_changes_of_spin_state_eV": 0.19, "drift_of_the_total_energy_%_of_the_kick": 0.1}, {"kick_eV": 13.44, "outcome": "Si leaves", "after_fs": 219, "steps_calculated": 94, "highest_rise_Å": 6.71, "kinetic_energy_along_the_normal_eV": 0.24, "binding_that_remains_eV": 0.12, "spare_eV": 0.14, "gained_by_changes_of_spin_state_eV": 0.02, "drift_of_the_total_energy_%_of_the_kick": -0.1}, {"kick_eV": 13.87, "outcome": "Si leaves", "after_fs": 168, "steps_calculated": 84, "highest_rise_Å": 6.45, "kinetic_energy_along_the_normal_eV": 0.62, "binding_that_remains_eV": 0.18, "spare_eV": 0.4, "gained_by_changes_of_spin_state_eV": 0.22, "drift_of_the_total_energy_%_of_the_kick": 0.4}, {"kick_eV": 15.1, "outcome": "Si leaves", "after_fs": 122, "steps_calculated": 78, "highest_rise_Å": 6.12, "kinetic_energy_along_the_normal_eV": 1.48, "binding_that_remains_eV": 0.12, "spare_eV": 1.37, "gained_by_changes_of_spin_state_eV": 0.06, "drift_of_the_total_energy_%_of_the_kick": -0.1}, {"kick_eV": 15.93, "outcome": "Si leaves", "after_fs": 101, "steps_calculated": 75, "highest_rise_Å": 5.82, "kinetic_energy_along_the_normal_eV": 2.12, "binding_that_remains_eV": 0.32, "spare_eV": 1.76, "gained_by_changes_of_spin_state_eV": 0.2, "drift_of_the_total_energy_%_of_the_kick": 0.3}], "the_slowest_flight_that_left": {"about": "In r²SCAN, after the kick of 13.44 eV. The rise, the kinetic energy and the pull are along the normal, for the centre of mass of the kicked atoms with any ligands that hung on them, less any that have broken away. Their moment is that within the PAW spheres, which hold only part of it.", "columns": ["fs", "rise_Å", "kinetic_energy_eV", "the_cell's_potential_energy_eV", "pull_back_eV_per_Å", "moment_μB"], "rows": [[5.71, 0.54, 11.87, 1.55, 5.17, 0.0], [12.03, 1.07, 8.99, 4.07, 4.75, 0.0], [17.96, 1.51, 7.29, 5.15, 3.25, 0.0], [25.81, 2.03, 5.5, 6.47, 3.85, 0.12], [34.89, 2.54, 3.65, 7.83, 3.24, 0.0], [45.49, 3.01, 2.35, 8.31, 2.1, 0.0], [59.55, 3.52, 1.57, 8.75, 1.22, 0.0], [75.25, 4.02, 1.37, 9.85, 0.56, 0.29], [93.17, 4.53, 0.98, 10.8, 0.92, 0.32], [114.98, 5.03, 0.62, 9.88, 0.43, 0.48], [142.18, 5.55, 0.49, 10.3, 0.21, 0.54], [170.3, 6.03, 0.36, 11.33, 0.28, 0.52], [203.5, 6.51, 0.27, 11.37, 0.12, 0.57]], "hardest_pull_eV_per_Å": 5.66, "at_a_rise_of_Å": 0.72, "as_Si_comes_clear": {"angle_from_the_normal_deg": 57, "kinetic_energy_of_its_sideways_motion_eV": 0.57, "kinetic_energy_of_the_slab_eV": 1.98, "largest_move_of_an_atom_of_the_slab_Å": 1.2}}, "least_energy_of_a_particle_that_could_give_the_kick": {"about": "By the kinematics of one elastic head-on collision, from the r²SCAN threshold. They hold only for one direct hit from behind the atom, as by an electron that has crossed a thin foil, and aren't thresholds for a plasma's ions.", "an_ion_eV": {"He": 30.0, "Ne": 13.5, "Ar": 13.5, "Kr": 17.4, "Xe": 22.5}, "an_electron_keV": 147.0}, "tests_of_the_method": {"The frozen removal energy in r²SCAN on a Γ-centred 3×3 mesh": {"eV": 8.9, "difference_eV": 0.01, "difference_%": 0.1}}, "structure": {"about": "In Å, with atoms counted from 0.", "cell": [[10.872, 0.0, 0.0], [0.0, 10.872, 0.0], [0.0, 0.0, 24.9]], "symbols": ["Si", "Si", "Si", "Si", "Si", "Si", "Si", "Si", "Si", "Si", "Si", "Si", "Si", "Si", "Si", "Si", "Si", "Si", "Si", "Si", "Si", "Si", "Si", "Si", "Si", "Si", "Si", "Si", "Si", "Si", "Si", "Si", "Si", "Si", "Si", "Si", "Si", "Si", "Si", "Si", "Si", "Si", "Si", "Si", "Si", "Si", "Si", "Si", "Si", "Si", "Si", "Si", "Si", "Si", "Si", "Si", "H", "H", "H", "H", "H", "H", "H", "H", "H", "H", "H", "H", "H", "H", "H", "H", "Cl", "Cl", "Cl", "Cl", "Cl", "Cl", "Cl", "Cl"], "positions": [[5.436, 5.436, 2.927], [8.154, 8.154, 2.927], [5.436, 0.0, 2.927], [8.154, 2.718, 2.927], [0.0, 5.436, 2.927], [2.718, 8.154, 2.927], [0.0, 0.0, 2.927], [2.718, 2.718, 2.927], [9.513, 6.795, 4.286], [1.359, 9.513, 4.286], [9.513, 1.359, 4.286], [1.359, 4.077, 4.286], [4.077, 6.795, 4.286], [6.795, 9.513, 4.286], [4.077, 1.359, 4.286], [6.795, 4.077, 4.286], [8.175, 5.414, 5.643], [0.022, 8.132, 5.643], [8.132, 0.022, 5.643], [10.85, 2.74, 5.643], [2.696, 5.458, 5.643], [5.414, 8.175, 5.643], [2.74, 10.85, 5.643], [5.458, 2.696, 5.643], [1.359, 6.794, 7.078], [4.077, 9.513, 7.078], [1.359, 1.359, 6.923], [4.077, 4.077, 6.922], [6.794, 6.795, 6.923], [9.512, 9.513, 6.923], [6.795, 1.359, 7.078], [9.513, 4.077, 7.078], [0.0, 5.436, 8.475], [2.718, 8.153, 8.475], [0.0, 0.0, 8.245], [2.718, 2.718, 8.245], [5.436, 5.436, 8.244], [8.154, 8.154, 8.244], [5.436, 0.0, 8.475], [8.153, 2.718, 8.474], [4.143, 6.729, 9.726], [6.861, 9.447, 9.726], [4.011, 1.424, 9.725], [6.729, 4.142, 9.725], [9.447, 6.86, 9.725], [1.293, 9.578, 9.725], [9.579, 1.294, 9.726], [1.425, 4.011, 9.726], [3.222, 4.932, 10.939], [5.94, 7.65, 10.94], [2.215, 0.503, 10.938], [4.933, 3.221, 10.939], [7.651, 5.939, 10.938], [10.368, 8.657, 10.938], [8.658, 10.368, 10.939], [0.504, 2.214, 10.939], [4.63, 4.63, 2.004], [6.241, 6.241, 2.004], [7.348, 7.348, 2.004], [8.959, 8.959, 2.004], [4.632, 10.068, 2.0], [6.24, 0.804, 2.0], [7.35, 1.914, 2.0], [8.958, 3.522, 2.0], [0.804, 6.24, 2.0], [10.068, 4.632, 2.0], [3.522, 8.958, 2.0], [1.914, 7.35, 2.0], [0.805, 0.805, 2.004], [10.066, 10.066, 2.004], [1.913, 1.913, 2.004], [3.523, 3.523, 2.004], [2.724, 5.429, 12.874], [5.442, 8.145, 12.875], [2.713, 0.004, 12.873], [5.432, 2.723, 12.873], [8.149, 5.441, 12.872], [10.866, 8.158, 12.872], [8.159, 10.867, 12.873], [0.009, 2.711, 12.874]], "held_atoms": [0, 1, 2, 3, 4, 5, 6, 7, 8, 9, 10, 11, 12, 13, 14, 15, 56, 57, 58, 59, 60, 61, 62, 63, 64, 65, 66, 67, 68, 69, 70, 71], "kicked_atoms": [40], "direction_of_the_kick": [0, 0, 1], "moves_of_over_0.2_Å_by_the_end_of_the_trial_at_13.44_eV": {"Si 36": [-0.27, 0.28, -0.11], "Si 40": [-3.1, 2.63, 6.71], "Si 41": [0.02, -0.01, 0.31], "Si 43": [-0.14, 0.13, -0.14], "Si 47": [0.03, 0.01, 0.32], "Si 48": [0.18, -0.11, 0.65], "Si 49": [0.16, -0.18, 0.55], "Si 51": [0.12, 0.01, 0.21], "Si 52": [0.01, -0.12, 0.19], "Si 53": [0.21, 0.01, 0.04], "Cl 72": [0.08, -1.0, 0.67], "Cl 73": [0.93, -0.08, 0.67], "Cl 75": [0.45, -0.37, 0.01], "Cl 76": [0.38, -0.44, -0.01], "Cl 78": [0.37, 0.09, 0.11], "Cl 79": [-0.12, -0.38, 0.09]}}, "run_times": ["r²SCAN relaxation in VASP (80 atoms): 709 s on 32 vCPUs (AMD EPYC).", "single point in VASP (r²SCAN), 8 runs (79 to 80 atoms): 67 to 1,045 s each on 32 vCPUs (AMD EPYC).", "single points of a free atom or molecule in VASP, in several spin states (r²SCAN) (1 atoms): 33 s on 16 vCPUs (AMD EPYC).", "a leg of a r²SCAN trajectory in VASP, 18 runs (80 atoms): 1,448 to 5,296 s each on 32 vCPUs (AMD EPYC, Intel Xeon).", "single points in VASP (r²SCAN, r²SCAN+rVV10, PBEsol, RPBE), 2 runs (79 to 80 atoms): 222 to 327 s each on 32 vCPUs (AMD EPYC).", "single points of a free atom or molecule in VASP, in several spin states (r²SCAN, r²SCAN+rVV10, PBEsol, RPBE) (1 atoms): 51 s on 16 vCPUs (AMD EPYC).", "r²SCAN single point in VASP, with Bader's charges by critic2 (80 atoms): 101 s on 32 vCPUs (AMD EPYC).", "single points in VASP (r²SCAN, HSE06), 2 runs (79 to 80 atoms): 953 to 1,000 s each on 32 vCPUs (AMD EPYC).", "single points of a free atom or molecule in VASP, in several spin states (r²SCAN, HSE06) (1 atoms): 46 s on 16 vCPUs (AMD EPYC)."]}